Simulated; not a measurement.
{"formula": "Cs3RbCd2F9", "space_group": "P-3m1", "property": "orbital make-up of the electronic states", "method": {"name": "r²SCAN, with Löwdin's projections of the states", "program": "our DFT code", "known_error": "In our tests on 61 crystals, our DFT code and VASP agreed within 0.05 eV on a centre and 1 point on a share nine times in ten, but another choice of orbitals often changes a share by 10 to 60% of itself, and typically moves a centre by 0.1 eV, or by 0.3 for an early metal's d and 0.7 for a metal's p."}, "notes": ["Our DFT code projects the states on free atoms' orbitals, made orthogonal by Löwdin's method, and our own script averages over energy, so counts and shares are approximate.", "A shell's centre is the mean energy of the middle 80% of its filled states, over all its element's atoms, and its marks are the means around their 10% and 90% points. Its count includes its share of the bonds, so a formally empty shell has one too.", "What a shell has below the lowest energy that is counted, as in the 2s bands of N, O and F, is left out, so its count can be short.", "In our tests against measurement (in arXiv:1505.05245 and arXiv:2007.11150), r²SCAN put the d states of Zn and Cd 1.6 to 3.2 eV too high.", "Energies are from the Fermi level, and states are counted down to −12 eV, or −17 for Cs 5p, Rb 4p and Cd 4d. A shell may have gaps between its marks, so its centre is a mean and needn't be a level. Weight in a distant band can pull a mark far out, and the centre too.", "Densities of states are of both spins, and are converged to about 5%, except beside narrow peaks and in dips. Those at the Fermi level are averaged over about 0.1 eV, so beside a steep edge they take in its tail.", "The empty d shells of Cs and Rb aren't projected on, though those of Ca, Sr and Ba are. So the other atoms' figures take in part of that weight, and can read up to about a fifth higher than they would beside one of those three.", "The rest of the states lies in shells that aren't named, such as most elements' outer s, or in no orbital, as between the atoms. Most metals' empty p shells aren't projected on, so their neighbours' counts and shares take in part of that weight.", "These states are calculated without spin–orbit coupling, which would split Cs 5p and Rb 4p.", "The remaining notes are on the crystal's structure and ground state.", "Without a U, r²SCAN can turn an insulating oxide or halide with moments into a metal.", "r²SCAN can give a metal moments that are too large, or that the real one lacks, and can choose the wrong order."], "caution": "The crystal's structure or ground state is in some doubt; see the notes after the results.", "values": {"filled_shells": {"Cs 5p": {"electrons_per_atom": 6.0, "centre_eV": -5.35, "lower_mark_eV": -5.8, "upper_mark_eV": -4.7}, "Rb 4p": {"electrons_per_atom": 5.9, "centre_eV": -7.32, "lower_mark_eV": -7.4, "upper_mark_eV": -5.8}, "Cd 4d": {"electrons_per_atom": 9.8, "centre_eV": -5.5, "lower_mark_eV": -6.1, "upper_mark_eV": -3.1}, "F 2p": {"electrons_per_atom": 5.7, "centre_eV": -1.58, "lower_mark_eV": -3.8, "upper_mark_eV": -0.8}}, "states_at_the_fermi_level_per_eV_per_atom": 0.28, "mean_states_per_eV_per_atom_in_ranges_from_the_fermi_level": {"−1.5 to 0 eV": 1.38, "−0.3 to 0 eV": 0.25, "0 to 0.3 eV": 0.22, "0 to 1.5 eV": 0.044}, "shares_at_the_fermi_level_percent": {"F 2p": 78, "Cd 4d": 19, "the rest": 2}, "states_at_the_fermi_level_per_eV_per_atom_of_its_element": {"Cd 4d": 0.4, "F 2p": 0.36}}, "structure": {"cell": {"a": 6.514, "c": 8.153}, "sites": [["Cs", "1a", 0, 0, 0], ["Cs", "2d", "1/3", "2/3", 0.3406], ["Rb", "1b", 0, 0, 0.5], ["Cd", "2d", "1/3", "2/3", 0.8544], ["F", "3e", 0.5, 0, 0], ["F", "6i", 0.1801, 0.8199, 0.7006]], "relaxed_in": "r²SCAN", "starting_structure": "a calculated one from the Alexandria database"}, "ground_state": {"method": "r²SCAN", "program": "our DFT code", "energy_above_hull_meV_per_atom": 20, "magnetic_order": "ferromagnetic", "kind_of_order_is_decided_in_this_method": false}, "notes_on_the_results": {"notes": ["Within 1.5 eV of the Fermi level the density of states, per eV and atom and averaged over about 0.1 eV, is highest (3.44) at −1.20 eV. It stays above half of that from −1.43 to −0.93 eV. Within 1.5 eV of the Fermi level it is lowest (0.000) at the upper end of that range.", "The remaining notes are on the crystal's structure and ground state.", "The magnetic order is undecided, since a rougher run with opposed spins, which are slight within the atomic spheres, ended near or below parallel spins and wasn't followed up.", "The ground state's Fermi level lies about 0.2 eV below a gap of about 5.0 eV, with 1 hole between them for every 15 atoms."]}, "run_times": {"this_property": ["Our DFT code, r²SCAN single point with density of states (15 atoms, 245 k-points, 1,152-point k-mesh for the density of states, spin-polarised): 71 s on 16 vCPUs (Intel Xeon)."]}}